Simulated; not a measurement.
{"formula": "Ba2Ag4Ga3Al", "space_group": "P-4m2", "property": "relaxed structure and formation energy", "method": {"name": "r²SCAN", "program": "dft", "known_error": "On alloys and other crystals with few anions or none in our tests, it missed measured formation enthalpies by 0.05 eV per atom and volumes by 1.5% on average. Its competing phases and elements may have used any of our builds. Put on one zero, their energies agreed within 0.13 meV per atom in nine of ten, but about one magnetic run in fifty ended in another state."}, "notes": ["A learned potential took the relaxation's first steps, and DFT finished it. No distortion of lower symmetry was looked for, except any that an order of spins or orbitals brings, so the crystal may be unstable against one.", "The hull is built from a list of measured and predicted phases of these elements, in the same method. Most of those were relaxed by a learned potential and then loosely by DFT, which in a few left the potential's cell as it was.", "In our tests the cohesive energies of 22 transition metals missed by 0.4 eV per atom on average, and a compound carries its elements' errors in proportion.", "The states at the Fermi level are averaged over about 0.1 eV.", "A label such as Ag1 counts that element's sites, in the structure's order.", "The formation energy is relative to bcc Ba, fcc Ag, α-Ga and fcc Al.", "Our list of phases has no other structure of this formula, so none was compared."], "values": {"formation_energy_eV_per_atom": -0.275, "energy_above_hull_meV_per_atom": 76, "cohesive_energy_eV_per_atom": 3.04, "band_gap_eV": 0.0, "states_at_fermi_level_per_eV_per_atom": 0.59, "unenhanced_sommerfeld_coefficient_mJ_per_K2_per_mol_of_atoms": 1.39, "density_g_per_cm3": 6.66, "volume_Å3_per_atom": 23.49, "magnetic_order": "none", "dimensions_of_bonding": 3, "is_polar": false, "nearest_neighbours_Å": {"Ag–Ga": 2.66, "Ag–Al": 2.7, "Ba–Ag": 3.54}, "neighbours": {"Ba": "8 Ag (4 at 3.54 and 4 at 3.59 Å), 6 Ga (4 at 3.56 and 2 at 3.60 Å) and 2 Al at 3.60 Å", "Ag1 and Ag2": "4 Ga at 2.66 Å, 4 Ag at 3.26 Å and 4 Ba at 3.59 Å [distorted cuboctahedron]", "Ag3": "3 Ga (2 at 2.70 and 1 at 2.79 Å), 2 Al at 2.70 Å and 4 Ba at 3.54 Å", "Ga1": "4 Ag at 2.70 Å, 4 Al at 3.26 Å and 4 Ba at 3.60 Å", "Ga2": "5 Ag (4 at 2.66 and 1 at 2.79 Å) and 4 Ba at 3.56 Å", "Al": "4 Ag at 2.70 Å, 4 Ga at 3.26 Å and 4 Ba at 3.60 Å"}, "lowest_mixture_of_other_formulas": [{"formula": "BaAgGa3", "space_group": "Cmcm", "share_of_atoms": 0.357, "formation_energy_eV_per_atom": -0.433, "structure_is_by_analogy": true}, {"formula": "BaAg3Al2", "space_group": "Cmcm", "share_of_atoms": 0.3, "formation_energy_eV_per_atom": -0.292, "structure_is_from": "OQMD"}, {"formula": "BaAg5", "space_group": "P6/mmm", "share_of_atoms": 0.214, "formation_energy_eV_per_atom": -0.164, "structure_is_from": "the Materials Project"}, {"formula": "BaGa2", "space_group": "P6/mmm", "share_of_atoms": 0.129, "formation_energy_eV_per_atom": -0.577, "structure_is_from": "the Materials Project"}], "energy_above_that_mixture_meV_per_atom": 76}, "structure": {"cell": {"a": 4.613, "c": 11.038}, "sites": [["Ba", "2g", 0, 0.5, 0.2491], ["Ag", "1a", 0, 0, 0], ["Ag", "1b", 0.5, 0.5, 0], ["Ag", "2g", 0, 0.5, 0.6264], ["Ga", "1c", 0.5, 0.5, 0.5], ["Ga", "2g", 0, 0.5, 0.8793], ["Al", "1d", 0, 0, 0.5]], "relaxed_in": "r²SCAN", "before_relaxation": {"source": "a calculated one from the Alexandria database", "space_group": "P-4m2", "cell": {"a": 4.664, "c": 11.083}, "sites": [["Ba", "2g", 0, 0.5, 0.2502], ["Ag", "1a", 0, 0, 0], ["Ag", "1b", 0.5, 0.5, 0], ["Ag", "2g", 0, 0.5, 0.6271], ["Ga", "1c", 0.5, 0.5, 0.5], ["Ga", "2g", 0, 0.5, 0.8769], ["Al", "1d", 0, 0, 0.5]]}}, "notes_on_the_results": {"notes": ["No lower state came from starting with parallel spins."]}, "run_times": {"relaxation_and_ground_state": ["The learned potential PET-MAD, first guess at the structure, which DFT may not use (10 atoms): 11 s on 4 vCPUs (Intel Xeon).", "r²SCAN single point, 5 runs (10 atoms): from 14 s (128 k-points, light settings) to 27 s (384 k-points) on 4 vCPUs (AMD EPYC), summing to 1.8 min.", "r²SCAN relaxation, 2 runs (10 atoms): 13 s (192 k-points, 6 steps) and 17 s (384 k-points, 5 steps) on 16 vCPUs (AMD EPYC).", "r²SCAN single point with band energies (10 atoms, 196 k-points, bands at 111 k-points): 17 s on 16 vCPUs (AMD EPYC).", "Together these used 21 vCPU-minutes."]}}